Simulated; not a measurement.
{"material": "amorphous Sn₀.₅Ti₀.₅O₁.₄₅N₀.₃₆ on GaN", "family": "amorphous insulators on GaN and silicon carbide", "design": {"channel": "GaN", "host": "Ti", "guest": "Sn", "share": 0.5, "nitrogen": 0.2}, "what": "one periodic stack of amorphous Sn₀.₅Ti₀.₅O₁.₄₅N₀.₃₆ and GaN(0001), with two interfaces", "formula": "Ga120Sn20Ti20H18N136O65", "method": "Quenched from the melt with the learned potential PET-MAD, and partly relaxed in r²SCAN with the channel's inner planes held. The barriers use this stack's line-up, HSE06 edges for the channel, and dielectric-dependent PBE0 edges for the vibrating glass. The channel is two mirrored halves, whose backs are capped with hydrogen and face each other across a gap.", "check_against_measurements": {"summary": "Barriers for holes were compared with 18 photoemission values from three groups, mostly of simple oxides on GaN. A change of insulator within one group's values was 0.63 eV off, against 1.03 eV for predicting no change, but among the metal oxides alone it was hardly better than predicting no change. Barriers for electrons failed the same check (1.6 eV off, no better than no change), and oxynitrides, the interface's own dipole and the other properties are unchecked.", "properties": {"barrier for holes": {"bar": "missed, with an error in a change of 0.63 eV, where 0.5 was allowed and predicting no change gives 1.03", "least_change_taken_as_resolved": "0.65 eV"}}, "failed": {"barrier for electrons": "an error in a change of 1.63 eV, against a bar of 0.50 and 1.60 for predicting no change"}}, "known_limit": "Against 12 measured cases on GaN and SiC, ten of this method's conduction edges were within about 0.8 eV, as often high as low. MgO's was about 3 eV too low, and that of an oxide of Al and Ti 1.5 eV too high. So a change in the barrier for electrons between insulators was no better than predicting none.", "caveats": ["By our own rule, a cell is partly crystallised if its cations' strongest Bragg peak is over half a perfect crystal's. Glassy ones have 0.15 to 0.4 of it, and some lie between.", "The hybrid's gaps of these glasses can miss those of real films by about 2 eV either way. Silica's is 9.9 eV against a measured 8.9 (Afanas'ev and Stesmans, 2000), and MgO's barriers on GaN are 2.3 eV for holes and 0.1 for electrons, against a measured 1.2 and 2.8 (Supardan and colleagues, 2019)."], "against_photoemission": "This very pair wasn't compared. In the check's TiO₂ on GaN, the insulator's conduction edge over the channel's valence edge is 0.53 eV above one group's measured value, and the barrier for holes is 0.34 eV above one group's measured value. Nitrogen moves the valence edge, and this design may miss by another amount.", "quench_ps": 13.8, "partly_crystallised": false, "strongest_bragg_peak_of_the_cations": 0.386, "barriers_ev": {"electrons": -0.116, "holes": 0.225}, "r2scan_gap_at_one_k_point_ev": 1.453, "largest_force_left_ev_angstrom": 0.096, "structure_from_learned_potential": {"lattice_angstrom": [[9.567, 5.524, 0.0], [-9.567, 5.524, 0.0], [0.0, 0.0, 47.683]], "sites_fractional": [["Ga", 0.0033, 0.5008, 0.5887], ["Ga", 0.1663, 0.8334, 0.5892], ["Ga", 0.0015, 0.9983, 0.5899], ["Ga", 0.1656, 0.3309, 0.5883], ["Ga", 0.3345, 0.6661, 0.5873], ["Ga", 0.3337, 0.1661, 0.589], ["Ga", 0.5023, 0.4996, 0.587], ["Ga", 0.6684, 0.8313, 0.5884], ["Ga", 0.5046, 0.0019, 0.5873], ["Ga", 0.6681, 0.3312, 0.5892], ["Ga", 0.8397, 0.6698, 0.5878], ["Ga", 0.8353, 0.1673, 0.5883], ["N", 0.1702, 0.6695, 0.5748], ["N", 0.3355, 0.0003, 0.5756], ["N", 0.1671, 0.165, 0.575], ["N", 0.3339, 0.498, 0.5747], ["N", 0.5024, 0.8326, 0.5746], ["N", 0.5019, 0.3323, 0.5751], ["N", 0.6688, 0.6658, 0.5746], ["N", 0.8343, 0.9988, 0.5758], ["N", 0.6703, 0.1684, 0.5742], ["N", 0.8335, 0.4989, 0.5756], ["N", 0.0026, 0.8357, 0.5739], ["N", 0.0012, 0.3326, 0.5743], ["Ga", 0.1669, 0.6673, 0.5342], ["Ga", 0.3331, 0.9999, 0.5345], ["Ga", 0.1664, 0.1661, 0.5344], ["Ga", 0.333, 0.4994, 0.5339], ["Ga", 0.5005, 0.8332, 0.5339], ["Ga", 0.5002, 0.3327, 0.5342], ["Ga", 0.6672, 0.6668, 0.5339], ["Ga", 0.834, 0.0, 0.5346], ["Ga", 0.6676, 0.1673, 0.5339], ["Ga", 0.8333, 0.4996, 0.5345], ["Ga", 0.0006, 0.8342, 0.5339], ["Ga", 0.0001, 0.3333, 0.534], ["N", 0.0, 0.5, 0.5205], ["N", 0.1667, 0.8333, 0.5205], ["N", 0.0, 0.0, 0.5205], ["N", 0.1667, 0.3333, 0.5205], ["N", 0.3333, 0.6667, 0.5205], ["N", 0.3333, 0.1667, 0.5205], ["N", 0.5, 0.5, 0.5205], ["N", 0.6667, 0.8333, 0.5205], ["N", 0.5, 0.0, 0.5205], ["N", 0.6667, 0.3333, 0.5205], ["N", 0.8333, 0.6667, 0.5205], ["N", 0.8333, 0.1667, 0.5205], ["Ga", 0.0, 0.5, 0.4795], ["Ga", 0.1667, 0.8333, 0.4795], ["Ga", 0.0, 0.0, 0.4795], ["Ga", 0.1667, 0.3333, 0.4795], ["Ga", 0.3333, 0.6667, 0.4795], ["Ga", 0.3333, 0.1667, 0.4795], ["Ga", 0.5, 0.5, 0.4795], ["Ga", 0.6667, 0.8333, 0.4795], ["Ga", 0.5, 0.0, 0.4795], ["Ga", 0.6667, 0.3333, 0.4795], ["Ga", 0.8333, 0.6667, 0.4795], ["Ga", 0.8333, 0.1667, 0.4795], ["N", 0.1667, 0.6667, 0.4661], ["N", 0.3333, 1.0, 0.4661], ["N", 0.1667, 0.1667, 0.4661], ["N", 0.3333, 0.5, 0.4661], ["N", 0.5, 0.8333, 0.4661], ["N", 0.5, 0.3333, 0.4661], ["N", 0.6667, 0.6667, 0.4661], ["N", 0.8333, 1.0, 0.4661], ["N", 0.6667, 0.1667, 0.4661], ["N", 0.8333, 0.5, 0.4661], ["N", 0.0, 0.8333, 0.4661], ["N", 1.0, 0.3333, 0.4661], ["Ga", 0.1667, 0.6667, 0.425], ["Ga", 0.3333, 1.0, 0.425], ["Ga", 0.1667, 0.1667, 0.425], ["Ga", 0.3333, 0.5, 0.425], ["Ga", 0.5, 0.8333, 0.425], ["Ga", 0.5, 0.3333, 0.425], ["Ga", 0.6667, 0.6667, 0.425], ["Ga", 0.8333, 1.0, 0.425], ["Ga", 0.6667, 0.1667, 0.425], ["Ga", 0.8333, 0.5, 0.425], ["Ga", 0.0, 0.8333, 0.425], ["Ga", 1.0, 0.3333, 0.425], ["N", 0.0, 0.5, 0.4116], ["N", 0.1667, 0.8333, 0.4116], ["N", 0.0, 0.0, 0.4116], ["N", 0.1667, 0.3333, 0.4116], ["N", 0.3333, 0.6667, 0.4116], ["N", 0.3333, 0.1667, 0.4116], ["N", 0.5, 0.5, 0.4116], ["N", 0.6667, 0.8333, 0.4116], ["N", 0.5, 0.0, 0.4116], ["N", 0.6667, 0.3333, 0.4116], ["N", 0.8333, 0.6667, 0.4116], ["N", 0.8333, 0.1667, 0.4116], ["Ga", 0.0, 0.5, 0.3705], ["Ga", 0.1667, 0.8333, 0.3705], ["Ga", 0.0, 0.0, 0.3705], ["Ga", 0.1667, 0.3333, 0.3705], ["Ga", 0.3333, 0.6667, 0.3705], ["Ga", 0.3333, 0.1667, 0.3705], ["Ga", 0.5, 0.5, 0.3705], ["Ga", 0.6667, 0.8333, 0.3705], ["Ga", 0.5, 0.0, 0.3705], ["Ga", 0.6667, 0.3333, 0.3705], ["Ga", 0.8333, 0.6667, 0.3705], ["Ga", 0.8333, 0.1667, 0.3705], ["N", 0.1667, 0.6667, 0.3571], ["N", 0.3333, 1.0, 0.3571], ["N", 0.1667, 0.1667, 0.3571], ["N", 0.3333, 0.5, 0.3571], ["N", 0.5, 0.8333, 0.3571], ["N", 0.5, 0.3333, 0.3571], ["N", 0.6667, 0.6667, 0.3571], ["N", 0.8333, 1.0, 0.3571], ["N", 0.6667, 0.1667, 0.3571], ["N", 0.8333, 0.5, 0.3571], ["N", 0.0, 0.8333, 0.3571], ["N", 1.0, 0.3333, 0.3571], ["H", 0.3333, 1.0, 0.3357], ["H", 0.1667, 0.1667, 0.3357], ["H", 0.3333, 0.5, 0.3357], ["H", 0.5, 0.8333, 0.3357], ["H", 0.6667, 0.6667, 0.3357], ["H", 0.6667, 0.1667, 0.3357], ["H", 0.8333, 0.5, 0.3357], ["H", 0.0, 0.8333, 0.3357], ["H", 1.0, 0.3333, 0.3357], ["Ga", 0.9955, 0.5016, 0.0002], ["Ga", 0.1659, 0.8401, 0.0002], ["Ga", 0.0011, 0.0032, 0.0009], ["Ga", 0.1653, 0.3366, 0.0001], ["Ga", 0.3328, 0.671, 0.0015], ["Ga", 0.3325, 0.1696, 0.9999], ["Ga", 0.4984, 0.5027, 0.0008], ["Ga", 0.6669, 0.8345, 0.0005], ["Ga", 0.5019, 0.0003, 0.9991], ["Ga", 0.6675, 0.3345, 0.998], ["Ga", 0.8327, 0.6675, 0.9997], ["Ga", 0.8304, 0.1648, 0.001], ["N", 0.1641, 0.6711, 0.0133], ["N", 0.3357, 0.0038, 0.0126], ["N", 0.1674, 0.1702, 0.0136], ["N", 0.3304, 0.5017, 0.014], ["N", 0.5015, 0.8368, 0.0142], ["N", 0.5002, 0.3349, 0.0123], ["N", 0.6653, 0.667, 0.0139], ["N", 0.8339, 0.0, 0.0141], ["N", 0.6656, 0.168, 0.0133], ["N", 0.8285, 0.4993, 0.0136], ["N", 0.0001, 0.8363, 0.0138], ["N", 0.9979, 0.3342, 0.0132], ["Ga", 0.1662, 0.6673, 0.0543], ["Ga", 0.3341, 0.0004, 0.0541], ["Ga", 0.1669, 0.1672, 0.0545], ["Ga", 0.3329, 0.4999, 0.0547], ["Ga", 0.5006, 0.8343, 0.0546], ["Ga", 0.5008, 0.3337, 0.0539], ["Ga", 0.6667, 0.6667, 0.0545], ["Ga", 0.8334, 0.9999, 0.0548], ["Ga", 0.6664, 0.167, 0.0541], ["Ga", 0.8322, 0.4996, 0.0542], ["Ga", 1.0, 0.8334, 0.0545], ["Ga", 0.9999, 0.3335, 0.0543], ["N", 0.0, 0.5, 0.0679], ["N", 0.1667, 0.8333, 0.0679], ["N", 0.0, 0.0, 0.0679], ["N", 0.1667, 0.3333, 0.0679], ["N", 0.3333, 0.6667, 0.0679], ["N", 0.3333, 0.1667, 0.0679], ["N", 0.5, 0.5, 0.0679], ["N", 0.6667, 0.8333, 0.0679], ["N", 0.5, 0.0, 0.0679], ["N", 0.6667, 0.3333, 0.0679], ["N", 0.8333, 0.6667, 0.0679], ["N", 0.8333, 0.1667, 0.0679], ["Ga", 0.0, 0.5, 0.1089], ["Ga", 0.1667, 0.8333, 0.1089], ["Ga", 0.0, 0.0, 0.1089], ["Ga", 0.1667, 0.3333, 0.1089], ["Ga", 0.3333, 0.6667, 0.1089], ["Ga", 0.3333, 0.1667, 0.1089], ["Ga", 0.5, 0.5, 0.1089], ["Ga", 0.6667, 0.8333, 0.1089], ["Ga", 0.5, 0.0, 0.1089], ["Ga", 0.6667, 0.3333, 0.1089], ["Ga", 0.8333, 0.6667, 0.1089], ["Ga", 0.8333, 0.1667, 0.1089], ["N", 0.1667, 0.6667, 0.1224], ["N", 0.3333, 1.0, 0.1224], ["N", 0.1667, 0.1667, 0.1224], ["N", 0.3333, 0.5, 0.1224], ["N", 0.5, 0.8333, 0.1224], ["N", 0.5, 0.3333, 0.1224], ["N", 0.6667, 0.6667, 0.1224], ["N", 0.8333, 1.0, 0.1224], ["N", 0.6667, 0.1667, 0.1224], ["N", 0.8333, 0.5, 0.1224], ["N", 0.0, 0.8333, 0.1224], ["N", 1.0, 0.3333, 0.1224], ["Ga", 0.1667, 0.6667, 0.1634], ["Ga", 0.3333, 1.0, 0.1634], ["Ga", 0.1667, 0.1667, 0.1634], ["Ga", 0.3333, 0.5, 0.1634], ["Ga", 0.5, 0.8333, 0.1634], ["Ga", 0.5, 0.3333, 0.1634], ["Ga", 0.6667, 0.6667, 0.1634], ["Ga", 0.8333, 1.0, 0.1634], ["Ga", 0.6667, 0.1667, 0.1634], ["Ga", 0.8333, 0.5, 0.1634], ["Ga", 0.0, 0.8333, 0.1634], ["Ga", 1.0, 0.3333, 0.1634], ["N", 0.0, 0.5, 0.1768], ["N", 0.1667, 0.8333, 0.1768], ["N", 0.0, 0.0, 0.1768], ["N", 0.1667, 0.3333, 0.1768], ["N", 0.3333, 0.6667, 0.1768], ["N", 0.3333, 0.1667, 0.1768], ["N", 0.5, 0.5, 0.1768], ["N", 0.6667, 0.8333, 0.1768], ["N", 0.5, 0.0, 0.1768], ["N", 0.6667, 0.3333, 0.1768], ["N", 0.8333, 0.6667, 0.1768], ["N", 0.8333, 0.1667, 0.1768], ["Ga", 0.0, 0.5, 0.2179], ["Ga", 0.1667, 0.8333, 0.2179], ["Ga", 0.0, 0.0, 0.2179], ["Ga", 0.1667, 0.3333, 0.2179], ["Ga", 0.3333, 0.6667, 0.2179], ["Ga", 0.3333, 0.1667, 0.2179], ["Ga", 0.5, 0.5, 0.2179], ["Ga", 0.6667, 0.8333, 0.2179], ["Ga", 0.5, 0.0, 0.2179], ["Ga", 0.6667, 0.3333, 0.2179], ["Ga", 0.8333, 0.6667, 0.2179], ["Ga", 0.8333, 0.1667, 0.2179], ["N", 0.1667, 0.6667, 0.2313], ["N", 0.3333, 1.0, 0.2313], ["N", 0.1667, 0.1667, 0.2313], ["N", 0.3333, 0.5, 0.2313], ["N", 0.5, 0.8333, 0.2313], ["N", 0.5, 0.3333, 0.2313], ["N", 0.6667, 0.6667, 0.2313], ["N", 0.8333, 1.0, 0.2313], ["N", 0.6667, 0.1667, 0.2313], ["N", 0.8333, 0.5, 0.2313], ["N", 0.0, 0.8333, 0.2313], ["N", 1.0, 0.3333, 0.2313], ["H", 0.3333, 1.0, 0.2527], ["H", 0.1667, 0.1667, 0.2527], ["H", 0.3333, 0.5, 0.2527], ["H", 0.5, 0.8333, 0.2527], ["H", 0.6667, 0.6667, 0.2527], ["H", 0.6667, 0.1667, 0.2527], ["H", 0.8333, 0.5, 0.2527], ["H", 0.0, 0.8333, 0.2527], ["H", 1.0, 0.3333, 0.2527], ["O", 0.0403, 0.7348, 0.8688], ["O", 0.8411, 0.1842, 0.6269], ["Ti", 0.9865, 0.1885, 0.9384], ["O", 0.7872, 0.6152, 0.8598], ["N", 0.6562, 0.0537, 0.8283], ["Ti", 0.2023, 0.6952, 0.8704], ["Sn", 0.9499, 0.1771, 0.7752], ["O", 0.5479, 0.8218, 0.9144], ["O", 0.069, 0.8521, 0.8048], ["O", 0.2673, 0.8354, 0.7174], ["Ti", 0.6636, 0.9883, 0.9341], ["N", 0.7557, 0.358, 0.8429], ["O", 0.2926, 0.821, 0.8326], ["O", 0.3433, 0.335, 0.6701], ["Ti", 0.474, 0.6151, 0.7149], ["Ti", 0.1757, 0.0143, 0.9357], ["Sn", 0.8459, 0.2386, 0.8361], ["Sn", 0.4614, 0.988, 0.7], ["O", 0.8298, 0.1454, 0.9621], ["O", 0.5091, 0.5017, 0.627], ["N", 0.162, 0.331, 0.6283], ["O", 0.5195, 0.0145, 0.9597], ["N", 0.9412, 0.322, 0.7995], ["O", 0.2239, 0.1807, 0.8588], ["O", 0.8485, 0.6989, 0.6256], ["O", 0.9721, 0.2103, 0.862], ["Sn", 0.3324, 0.4944, 0.6491], ["N", 0.0645, 0.1148, 0.7989], ["Ti", 0.9209, 0.7857, 0.8809], ["O", 0.3654, 0.6661, 0.626], ["O", 0.7528, 0.0259, 0.776], ["N", 0.157, 0.6494, 0.7818], ["Ti", 0.0246, 0.8399, 0.6525], ["O", 0.021, 0.5093, 0.6258], ["Sn", 0.2711, 0.2809, 0.809], ["O", 0.0105, 0.0014, 0.6284], ["O", 0.32, 0.0523, 0.912], ["O", 0.641, 0.2973, 0.6278], ["O", 0.6578, 0.8104, 0.6278], ["O", 0.0344, 0.2726, 0.7399], ["O", 0.0383, 0.6995, 0.6764], ["Sn", 0.6837, 0.1632, 0.6543], ["O", 0.6233, 0.6184, 0.7243], ["Ti", 0.4536, 0.6826, 0.8815], ["Sn", 0.158, 0.1632, 0.6527], ["Sn", 0.8447, 0.39, 0.9353], ["N", 0.5694, 0.0845, 0.8116], ["O", 0.5134, 0.1657, 0.6764], ["N", 0.3403, 0.6931, 0.9619], ["O", 0.3383, 0.8206, 0.6697], ["Ti", 0.1795, 0.6854, 0.6876], ["O", 0.4536, 0.101, 0.8607], ["O", 0.4735, 0.51, 0.9622], ["Ti", 0.5238, 0.1646, 0.9375], ["Ti", 0.8842, 0.5183, 0.8619], ["O", 0.6486, 0.4909, 0.6719], ["O", 0.8089, 0.4669, 0.8996], ["O", 0.3329, 0.1839, 0.6276], ["Sn", 0.836, 0.8335, 0.9415], ["O", 0.1761, 0.8614, 0.9594], ["O", 0.6381, 0.1289, 0.9152], ["O", 0.3754, 0.843, 0.8816], ["O", 0.0156, 0.8827, 0.9144], ["Sn", 0.1671, 0.6801, 0.9453], ["Ti", 0.2142, 0.8197, 0.7983], ["Sn", 0.556, 0.0026, 0.771], ["Ti", 0.0623, 0.131, 0.8779], ["O", 0.8029, 0.8481, 0.8106], ["N", 0.4799, 0.3257, 0.9127], ["N", 0.6623, 0.3127, 0.9578], ["O", 0.3123, 0.4451, 0.7192], ["O", 0.8408, 0.6822, 0.962], ["N", 0.622, 0.9831, 0.6788], ["O", 0.5408, 0.5995, 0.8697], ["Ti", 0.651, 0.8733, 0.8158], ["O", 0.5611, 0.084, 0.7348], ["O", 0.8376, 0.7652, 0.6776], ["O", 0.1844, 0.5176, 0.6735], ["O", 0.0694, 0.2531, 0.6811], ["O", 0.0484, 0.5357, 0.8445], ["O", 0.4309, 0.7306, 0.7363], ["Sn", 0.1312, 0.4937, 0.8084], ["O", 0.1428, 0.5691, 0.7224], ["O", 0.0087, 0.0074, 0.9613], ["O", 0.4953, 0.6514, 0.6734], ["N", 0.406, 0.2214, 0.7993], ["Sn", 0.5526, 0.2577, 0.8271], ["N", 0.1489, 0.1782, 0.9144], ["Ti", 0.3757, 0.1925, 0.8808], ["O", 0.7573, 0.7044, 0.9068], ["Sn", 0.5088, 0.837, 0.6489], ["O", 0.2832, 0.5886, 0.865], ["O", 0.3377, 0.9021, 0.7695], ["O", 0.1586, 0.3188, 0.9607], ["Sn", 0.6264, 0.5033, 0.8901], ["O", 0.5365, 0.0014, 0.625], ["Sn", 0.4997, 0.313, 0.6532], ["Ti", 0.4801, 0.6785, 0.9448], ["O", 0.9553, 0.3053, 0.9185], ["O", 0.5085, 0.3501, 0.86], ["O", 0.3249, 0.168, 0.96], ["Sn", 0.7975, 0.6002, 0.7061], ["O", 0.8416, 0.0123, 0.9191], ["N", 0.2941, 0.4676, 0.8057], ["O", 0.846, 0.3197, 0.6743], ["O", 0.1407, 0.8389, 0.6265], ["Sn", 0.6861, 0.6651, 0.6496], ["Ti", 0.2653, 0.7171, 0.7464], ["Sn", 0.0014, 0.3542, 0.649], ["O", 0.3879, 0.5473, 0.9154], ["Sn", 0.3309, 0.3519, 0.9357], ["O", 0.1371, 0.6398, 0.9057], ["Ti", 0.9853, 0.9433, 0.8177], ["Ti", 0.466, 0.9407, 0.8495], ["N", 0.9977, 0.5186, 0.9612], ["Ti", 0.132, 0.3833, 0.7111], ["O", 0.1332, 0.9966, 0.6734], ["O", 0.5529, 0.8211, 0.8503], ["O", 0.5173, 0.8209, 0.7916], ["O", 0.9656, 0.9466, 0.8599], ["N", 0.6624, 0.8329, 0.9606]]}, "structure_after_r2scan": {"lattice_angstrom": [[9.567, 5.524, 0.0], [-9.567, 5.524, 0.0], [0.0, 0.0, 47.683]], "sites_fractional": [["Ga", 0.0009, 0.4991, 0.5889], ["Ga", 0.1638, 0.8318, 0.5892], ["Ga", 0.9991, 0.9966, 0.5897], ["Ga", 0.1628, 0.3286, 0.5882], ["Ga", 0.3327, 0.6644, 0.5871], ["Ga", 0.3314, 0.1643, 0.5889], ["Ga", 0.5, 0.4978, 0.5868], ["Ga", 0.6664, 0.83, 0.5884], ["Ga", 0.5021, 0.9998, 0.5873], ["Ga", 0.6655, 0.329, 0.5891], ["Ga", 0.8373, 0.6681, 0.5878], ["Ga", 0.8325, 0.1654, 0.5881], ["N", 0.1678, 0.6676, 0.5751], ["N", 0.3333, 0.9986, 0.5758], ["N", 0.1651, 0.1634, 0.575], ["N", 0.3318, 0.4963, 0.5748], ["N", 0.5007, 0.831, 0.5746], ["N", 0.4998, 0.3307, 0.5752], ["N", 0.6668, 0.6646, 0.5748], ["N", 0.8322, 0.9974, 0.5758], ["N", 0.6676, 0.1666, 0.5743], ["N", 0.8314, 0.4974, 0.5758], ["N", 0.0003, 0.8339, 0.5741], ["N", 0.9989, 0.3311, 0.5744], ["Ga", 0.1666, 0.6672, 0.5342], ["Ga", 0.3329, 0.9996, 0.5345], ["Ga", 0.1662, 0.166, 0.5343], ["Ga", 0.3327, 0.4992, 0.5338], ["Ga", 0.5004, 0.8332, 0.5339], ["Ga", 0.5001, 0.3325, 0.5342], ["Ga", 0.6672, 0.6668, 0.5339], ["Ga", 0.8337, 0.9998, 0.5345], ["Ga", 0.6672, 0.1672, 0.5338], ["Ga", 0.833, 0.4995, 0.5345], ["Ga", 0.0003, 0.834, 0.5339], ["Ga", 0.9999, 0.3332, 0.534], ["N", 0.0, 0.5, 0.5205], ["N", 0.1667, 0.8333, 0.5205], ["N", 0.0, 0.0, 0.5205], ["N", 0.1667, 0.3333, 0.5205], ["N", 0.3333, 0.6667, 0.5205], ["N", 0.3333, 0.1667, 0.5205], ["N", 0.5, 0.5, 0.5205], ["N", 0.6667, 0.8333, 0.5205], ["N", 0.5, 0.0, 0.5205], ["N", 0.6667, 0.3333, 0.5205], ["N", 0.8333, 0.6667, 0.5205], ["N", 0.8333, 0.1667, 0.5205], ["Ga", 0.0, 0.5, 0.4795], ["Ga", 0.1667, 0.8333, 0.4795], ["Ga", 0.0, 0.0, 0.4795], ["Ga", 0.1667, 0.3333, 0.4795], ["Ga", 0.3333, 0.6667, 0.4795], ["Ga", 0.3333, 0.1667, 0.4795], ["Ga", 0.5, 0.5, 0.4795], ["Ga", 0.6667, 0.8333, 0.4795], ["Ga", 0.5, 0.0, 0.4795], ["Ga", 0.6667, 0.3333, 0.4795], ["Ga", 0.8333, 0.6667, 0.4795], ["Ga", 0.8333, 0.1667, 0.4795], ["N", 0.1667, 0.6667, 0.4661], ["N", 0.3333, 1.0, 0.4661], ["N", 0.1667, 0.1667, 0.4661], ["N", 0.3333, 0.5, 0.4661], ["N", 0.5, 0.8333, 0.4661], ["N", 0.5, 0.3333, 0.4661], ["N", 0.6667, 0.6667, 0.4661], ["N", 0.8333, 1.0, 0.4661], ["N", 0.6667, 0.1667, 0.4661], ["N", 0.8333, 0.5, 0.4661], ["N", 0.0, 0.8333, 0.4661], ["N", 1.0, 0.3333, 0.4661], ["Ga", 0.1667, 0.6667, 0.425], ["Ga", 0.3333, 1.0, 0.425], ["Ga", 0.1667, 0.1667, 0.425], ["Ga", 0.3333, 0.5, 0.425], ["Ga", 0.5, 0.8333, 0.425], ["Ga", 0.5, 0.3333, 0.425], ["Ga", 0.6667, 0.6667, 0.425], ["Ga", 0.8333, 1.0, 0.425], ["Ga", 0.6667, 0.1667, 0.425], ["Ga", 0.8333, 0.5, 0.425], ["Ga", 0.0, 0.8333, 0.425], ["Ga", 1.0, 0.3333, 0.425], ["N", 0.0, 0.5, 0.4116], ["N", 0.1667, 0.8333, 0.4116], ["N", 0.0, 0.0, 0.4116], ["N", 0.1667, 0.3333, 0.4116], ["N", 0.3333, 0.6667, 0.4116], ["N", 0.3333, 0.1667, 0.4116], ["N", 0.5, 0.5, 0.4116], ["N", 0.6667, 0.8333, 0.4116], ["N", 0.5, 0.0, 0.4116], ["N", 0.6667, 0.3333, 0.4116], ["N", 0.8333, 0.6667, 0.4116], ["N", 0.8333, 0.1667, 0.4116], ["Ga", 0.0, 0.5, 0.3705], ["Ga", 0.1667, 0.8333, 0.3705], ["Ga", 0.0, 0.0, 0.3705], ["Ga", 0.1667, 0.3333, 0.3705], ["Ga", 0.3333, 0.6667, 0.3705], ["Ga", 0.3333, 0.1667, 0.3705], ["Ga", 0.5, 0.5, 0.3705], ["Ga", 0.6667, 0.8333, 0.3705], ["Ga", 0.5, 0.0, 0.3705], ["Ga", 0.6667, 0.3333, 0.3705], ["Ga", 0.8333, 0.6667, 0.3705], ["Ga", 0.8333, 0.1667, 0.3705], ["N", 0.1667, 0.6667, 0.3571], ["N", 0.3333, 1.0, 0.3571], ["N", 0.1667, 0.1667, 0.3571], ["N", 0.3333, 0.5, 0.3571], ["N", 0.5, 0.8333, 0.3571], ["N", 0.5, 0.3333, 0.3571], ["N", 0.6667, 0.6667, 0.3571], ["N", 0.8333, 1.0, 0.3571], ["N", 0.6667, 0.1667, 0.3571], ["N", 0.8333, 0.5, 0.3571], ["N", 0.0, 0.8333, 0.3571], ["N", 1.0, 0.3333, 0.3571], ["H", 0.3333, 1.0, 0.3357], ["H", 0.1667, 0.1667, 0.3357], ["H", 0.3333, 0.5, 0.3357], ["H", 0.5, 0.8333, 0.3357], ["H", 0.6667, 0.6667, 0.3357], ["H", 0.6667, 0.1667, 0.3357], ["H", 0.8333, 0.5, 0.3357], ["H", 0.0, 0.8333, 0.3357], ["H", 1.0, 0.3333, 0.3357], ["Ga", 0.9983, 0.5032, 0.0003], ["Ga", 0.1667, 0.84, 0.9997], ["Ga", 0.0019, 0.0021, 0.0008], ["Ga", 0.1666, 0.3368, 0.0003], ["Ga", 0.3351, 0.6717, 0.0014], ["Ga", 0.3329, 0.1698, 0.0001], ["Ga", 0.5001, 0.5027, 0.0008], ["Ga", 0.6691, 0.8348, 0.0003], ["Ga", 0.5027, 0.0009, 0.9996], ["Ga", 0.6693, 0.334, 0.9979], ["Ga", 0.8342, 0.6678, 0.9995], ["Ga", 0.8318, 0.164, 0.001], ["N", 0.1671, 0.6726, 0.0133], ["N", 0.3359, 0.0037, 0.0126], ["N", 0.1675, 0.1697, 0.0136], ["N", 0.332, 0.5021, 0.014], ["N", 0.5038, 0.8374, 0.0141], ["N", 0.5018, 0.3349, 0.0123], ["N", 0.667, 0.6671, 0.0138], ["N", 0.8355, 0.0, 0.0141], ["N", 0.6673, 0.1677, 0.0134], ["N", 0.8303, 0.5, 0.0134], ["N", 0.0014, 0.8358, 0.0137], ["N", 0.9988, 0.3344, 0.0131], ["Ga", 0.1665, 0.6677, 0.0544], ["Ga", 0.3338, 0.0003, 0.0541], ["Ga", 0.1667, 0.167, 0.0545], ["Ga", 0.333, 0.5001, 0.0547], ["Ga", 0.5011, 0.8344, 0.0546], ["Ga", 0.5009, 0.3336, 0.0539], ["Ga", 0.6671, 0.6669, 0.0544], ["Ga", 0.8335, 0.9997, 0.0547], ["Ga", 0.6667, 0.1671, 0.0542], ["Ga", 0.8323, 0.4998, 0.0541], ["Ga", 0.0, 0.8333, 0.0545], ["Ga", 0.9999, 0.3335, 0.0543], ["N", 0.0, 0.5, 0.0679], ["N", 0.1667, 0.8333, 0.0679], ["N", 0.0, 0.0, 0.0679], ["N", 0.1667, 0.3333, 0.0679], ["N", 0.3333, 0.6667, 0.0679], ["N", 0.3333, 0.1667, 0.0679], ["N", 0.5, 0.5, 0.0679], ["N", 0.6667, 0.8333, 0.0679], ["N", 0.5, 0.0, 0.0679], ["N", 0.6667, 0.3333, 0.0679], ["N", 0.8333, 0.6667, 0.0679], ["N", 0.8333, 0.1667, 0.0679], ["Ga", 0.0, 0.5, 0.1089], ["Ga", 0.1667, 0.8333, 0.1089], ["Ga", 0.0, 0.0, 0.1089], ["Ga", 0.1667, 0.3333, 0.1089], ["Ga", 0.3333, 0.6667, 0.1089], ["Ga", 0.3333, 0.1667, 0.1089], ["Ga", 0.5, 0.5, 0.1089], ["Ga", 0.6667, 0.8333, 0.1089], ["Ga", 0.5, 0.0, 0.1089], ["Ga", 0.6667, 0.3333, 0.1089], ["Ga", 0.8333, 0.6667, 0.1089], ["Ga", 0.8333, 0.1667, 0.1089], ["N", 0.1667, 0.6667, 0.1224], ["N", 0.3333, 1.0, 0.1224], ["N", 0.1667, 0.1667, 0.1224], ["N", 0.3333, 0.5, 0.1224], ["N", 0.5, 0.8333, 0.1224], ["N", 0.5, 0.3333, 0.1224], ["N", 0.6667, 0.6667, 0.1224], ["N", 0.8333, 1.0, 0.1224], ["N", 0.6667, 0.1667, 0.1224], ["N", 0.8333, 0.5, 0.1224], ["N", 0.0, 0.8333, 0.1224], ["N", 1.0, 0.3333, 0.1224], ["Ga", 0.1667, 0.6667, 0.1634], ["Ga", 0.3333, 1.0, 0.1634], ["Ga", 0.1667, 0.1667, 0.1634], ["Ga", 0.3333, 0.5, 0.1634], ["Ga", 0.5, 0.8333, 0.1634], ["Ga", 0.5, 0.3333, 0.1634], ["Ga", 0.6667, 0.6667, 0.1634], ["Ga", 0.8333, 1.0, 0.1634], ["Ga", 0.6667, 0.1667, 0.1634], ["Ga", 0.8333, 0.5, 0.1634], ["Ga", 0.0, 0.8333, 0.1634], ["Ga", 1.0, 0.3333, 0.1634], ["N", 0.0, 0.5, 0.1768], ["N", 0.1667, 0.8333, 0.1768], ["N", 0.0, 0.0, 0.1768], ["N", 0.1667, 0.3333, 0.1768], ["N", 0.3333, 0.6667, 0.1768], ["N", 0.3333, 0.1667, 0.1768], ["N", 0.5, 0.5, 0.1768], ["N", 0.6667, 0.8333, 0.1768], ["N", 0.5, 0.0, 0.1768], ["N", 0.6667, 0.3333, 0.1768], ["N", 0.8333, 0.6667, 0.1768], ["N", 0.8333, 0.1667, 0.1768], ["Ga", 0.0, 0.5, 0.2179], ["Ga", 0.1667, 0.8333, 0.2179], ["Ga", 0.0, 0.0, 0.2179], ["Ga", 0.1667, 0.3333, 0.2179], ["Ga", 0.3333, 0.6667, 0.2179], ["Ga", 0.3333, 0.1667, 0.2179], ["Ga", 0.5, 0.5, 0.2179], ["Ga", 0.6667, 0.8333, 0.2179], ["Ga", 0.5, 0.0, 0.2179], ["Ga", 0.6667, 0.3333, 0.2179], ["Ga", 0.8333, 0.6667, 0.2179], ["Ga", 0.8333, 0.1667, 0.2179], ["N", 0.1667, 0.6667, 0.2313], ["N", 0.3333, 1.0, 0.2313], ["N", 0.1667, 0.1667, 0.2313], ["N", 0.3333, 0.5, 0.2313], ["N", 0.5, 0.8333, 0.2313], ["N", 0.5, 0.3333, 0.2313], ["N", 0.6667, 0.6667, 0.2313], ["N", 0.8333, 1.0, 0.2313], ["N", 0.6667, 0.1667, 0.2313], ["N", 0.8333, 0.5, 0.2313], ["N", 0.0, 0.8333, 0.2313], ["N", 1.0, 0.3333, 0.2313], ["H", 0.3333, 1.0, 0.2527], ["H", 0.1667, 0.1667, 0.2527], ["H", 0.3333, 0.5, 0.2527], ["H", 0.5, 0.8333, 0.2527], ["H", 0.6667, 0.6667, 0.2527], ["H", 0.6667, 0.1667, 0.2527], ["H", 0.8333, 0.5, 0.2527], ["H", 0.0, 0.8333, 0.2527], ["H", 1.0, 0.3333, 0.2527], ["O", 0.0488, 0.7294, 0.869], ["O", 0.8351, 0.1791, 0.6269], ["Ti", 0.9928, 0.1936, 0.9388], ["O", 0.7929, 0.6044, 0.8587], ["N", 0.6604, 0.0411, 0.8283], ["Ti", 0.2089, 0.6878, 0.87], ["Sn", 0.9442, 0.161, 0.7745], ["O", 0.558, 0.8184, 0.9138], ["O", 0.0648, 0.8303, 0.8051], ["O", 0.2625, 0.8293, 0.7176], ["Ti", 0.6746, 0.9867, 0.9333], ["N", 0.7622, 0.3422, 0.8442], ["O", 0.2959, 0.8114, 0.833], ["O", 0.338, 0.3305, 0.6702], ["Ti", 0.4652, 0.6046, 0.7143], ["Ti", 0.1801, 0.0223, 0.9358], ["Sn", 0.8522, 0.2216, 0.8378], ["Sn", 0.4544, 0.982, 0.6998], ["O", 0.8317, 0.138, 0.9622], ["O", 0.5046, 0.4971, 0.627], ["N", 0.157, 0.3266, 0.6284], ["O", 0.5166, 0.0138, 0.9603], ["N", 0.945, 0.304, 0.8011], ["O", 0.2226, 0.1539, 0.8632], ["O", 0.844, 0.696, 0.6259], ["O", 0.9735, 0.1864, 0.8643], ["Sn", 0.327, 0.4896, 0.6487], ["N", 0.0622, 0.0965, 0.7968], ["Ti", 0.9256, 0.7777, 0.8788], ["O", 0.3599, 0.6612, 0.626], ["O", 0.746, 0.0097, 0.7761], ["N", 0.1604, 0.6351, 0.7822], ["Ti", 0.0186, 0.8351, 0.6522], ["O", 0.0131, 0.5035, 0.6262], ["Sn", 0.2708, 0.2623, 0.8055], ["O", 0.0055, 0.998, 0.6284], ["O", 0.329, 0.0529, 0.9134], ["O", 0.6354, 0.2928, 0.628], ["O", 0.6522, 0.806, 0.628], ["O", 0.0257, 0.2652, 0.7402], ["O", 0.0303, 0.6951, 0.6767], ["Sn", 0.6775, 0.1579, 0.6542], ["O", 0.6123, 0.6057, 0.7246], ["Ti", 0.4602, 0.6766, 0.8807], ["Sn", 0.1532, 0.1586, 0.6525], ["Sn", 0.8513, 0.398, 0.9358], ["N", 0.5732, 0.0739, 0.8119], ["O", 0.507, 0.1614, 0.6769], ["N", 0.3461, 0.6961, 0.9618], ["O", 0.3311, 0.8127, 0.6698], ["Ti", 0.171, 0.6781, 0.6871], ["O", 0.4634, 0.0922, 0.8614], ["O", 0.4761, 0.5111, 0.9622], ["Ti", 0.5306, 0.1588, 0.9375], ["Ti", 0.8889, 0.5069, 0.8611], ["O", 0.6434, 0.4863, 0.6719], ["O", 0.8123, 0.463, 0.8995], ["O", 0.3281, 0.18, 0.6276], ["Sn", 0.8406, 0.8317, 0.9403], ["O", 0.175, 0.8604, 0.9589], ["O", 0.6415, 0.1216, 0.9152], ["O", 0.381, 0.8326, 0.8817], ["O", 0.0237, 0.9058, 0.91], ["Sn", 0.1742, 0.6832, 0.9447], ["Ti", 0.215, 0.8049, 0.7987], ["Sn", 0.5506, 0.9915, 0.771], ["Ti", 0.0572, 0.1007, 0.8809], ["O", 0.7968, 0.8281, 0.8077], ["N", 0.4844, 0.3239, 0.9131], ["N", 0.6689, 0.3109, 0.958], ["O", 0.3017, 0.4358, 0.7191], ["O", 0.8441, 0.682, 0.9616], ["N", 0.6159, 0.9782, 0.6789], ["O", 0.5492, 0.5926, 0.8702], ["Ti", 0.6502, 0.8599, 0.8139], ["O", 0.5563, 0.073, 0.735], ["O", 0.8281, 0.7603, 0.6782], ["O", 0.1771, 0.5104, 0.6736], ["O", 0.0617, 0.2449, 0.6813], ["O", 0.054, 0.5274, 0.8443], ["O", 0.4267, 0.7239, 0.7356], ["Sn", 0.1353, 0.4786, 0.8084], ["O", 0.1337, 0.5624, 0.7221], ["O", 0.0094, 0.0013, 0.9612], ["O", 0.4886, 0.6454, 0.6736], ["N", 0.4034, 0.195, 0.8002], ["Sn", 0.5592, 0.2481, 0.8271], ["N", 0.1513, 0.1788, 0.9169], ["Ti", 0.3852, 0.1832, 0.8812], ["O", 0.7714, 0.6999, 0.9062], ["Sn", 0.5029, 0.8321, 0.6489], ["O", 0.2897, 0.5806, 0.8643], ["O", 0.3331, 0.8912, 0.7696], ["O", 0.1616, 0.3215, 0.961], ["Sn", 0.6334, 0.4958, 0.89], ["O", 0.5314, 0.997, 0.6251], ["Sn", 0.4942, 0.3082, 0.6531], ["Ti", 0.4842, 0.6793, 0.9443], ["O", 0.9561, 0.307, 0.9194], ["O", 0.5167, 0.3409, 0.8604], ["O", 0.3228, 0.1699, 0.9605], ["Sn", 0.7885, 0.5938, 0.7059], ["O", 0.8477, 0.013, 0.9183], ["N", 0.2992, 0.4514, 0.8065], ["O", 0.8403, 0.313, 0.6745], ["O", 0.1354, 0.8344, 0.6267], ["Sn", 0.6802, 0.6606, 0.6495], ["Ti", 0.2604, 0.7072, 0.7456], ["Sn", 0.995, 0.3478, 0.6488], ["O", 0.3905, 0.5463, 0.9154], ["Sn", 0.3363, 0.3536, 0.9353], ["O", 0.1422, 0.6315, 0.9057], ["Ti", 0.9792, 0.9234, 0.8152], ["Ti", 0.4732, 0.9329, 0.849], ["N", 0.0051, 0.524, 0.9615], ["Ti", 0.1225, 0.3746, 0.7106], ["O", 0.1266, 0.9917, 0.6734], ["O", 0.5576, 0.8109, 0.8494], ["O", 0.5092, 0.8076, 0.7914], ["O", 0.9608, 0.9295, 0.8563], ["N", 0.6673, 0.8301, 0.9603]]}, "definitions": "The barrier for holes is the channel's valence edge less the insulator's, and that for electrons is the insulator's conduction edge less the channel's. By our own rule, the glass's valence edge passes over one filled level for every 20 anions, which in oxides usually puts it 0.2 to 0.7 eV under the highest, and with nitrogen can put it further. Its conduction edge passes over up to as many empty levels that are spread over fewer than ten atoms.", "run_times": ["r²SCAN and HSE06 on the channel's crystal (4 atoms): 11 s on 16 vCPUs (Intel Xeon).", "melt, quench and vibrations of the glass with PET-MAD, 6 runs (107 atoms): 877 to 2,845 s each on 4 vCPUs (AMD EPYC, Intel Xeon).", "r²SCAN relaxation of the glass in the DFT code, 6 runs (107 atoms): 274 to 1,668 s each on 16 vCPUs (AMD EPYC, Intel Xeon).", "levels of the glass in the DFT code, once with HSE06 and twice with dielectric-dependent PBE0, 6 runs (107 atoms): 598 to 853 s each on 16 vCPUs (Intel Xeon).", "melt and quench of the insulator on the channel with PET-MAD, 10 runs (289 atoms): 1,271 to 1,899 s each on 16 vCPUs (AMD EPYC).", "r²SCAN relaxation of the stack in the DFT code, 10 runs (379 atoms): 464 to 1,783 s each on 16 vCPUs (AMD EPYC, Intel Xeon)."]}